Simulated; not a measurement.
{"formula": "CaAl2TiO6", "space_group": "C2/c", "property": "band gap", "method": {"name": "HSE06, without phonons or spin–orbit coupling, but for the values that name the coupling", "program": "dft"}, "notes": ["HSE06's band edges were sought on its k-mesh, at points where the ground state's bands lie at or near their edges, and where its own levels pointed to a narrower gap. So a place that symmetry doesn't fix is usually taken from those bands, and is only rough.", "Coordinates of k are in the reciprocal axes of the conventional cell."], "structure": {"cell": {"a": 8.692, "b": 10.685, "c": 5.974, "beta": 115.89}, "sites": [["Ca", "4e", 0, 0.1068, 0.25], ["Al", "8f", 0.1294, 0.4266, 0.1718], ["Ti", "4e", 0, 0.8047, 0.25], ["O", "8f", 0.099, 0.267, 0.0576], ["O", "8f", 0.1193, 0.45, 0.4632], ["O", "8f", 0.1326, 0.0817, 0.6887]], "relaxed_in": "r²SCAN", "starting_structure": "a calculated one from the Alexandria database"}, "values": {"band_gap_eV": 5.62, "gap_type": "indirect", "valence_top_at": "near k = (0.59, 0, −0.32)", "conduction_bottom_at": "zone-boundary point k = (0, 1, 0)", "least_direct_gap_eV": 5.68, "least_direct_gap_at": "near k = (0.51, 0, −0.32)", "band_gap_with_spin_orbit_eV": 5.62}, "ground_state": {"method": "r²SCAN", "program": "dft", "energy_above_hull_meV_per_atom": 93, "band_gap_eV": 4.29, "magnetic_order": "none"}, "notes_on_the_results": {"notes": ["Spin–orbit coupling doesn't change the gap in r²SCAN on this structure, and so is taken not to change HSE06's."], "on_the_method": {"known_error": "In our tests on 35 oxides of early transition metals to which it gave over 4 eV, HSE06's gap was always wider than the measured one, mostly an edge of absorption, by 1.0 eV on average."}}, "run_times": {"this_property": ["HSE06 single point with band energies (20 atoms, 24 k-points, bands at 7 k-points): 30 s on 16 vCPUs (AMD EPYC).", "r²SCAN+SOC single point with band energies (20 atoms, 36 k-points, with a search for the band edges over many further k-points): 21 s on 16 vCPUs (AMD EPYC).", "Together these used 14 vCPU-minutes.", "Of these, the runs added for a study of the band edges with spin–orbit coupling (methods run: r²SCAN+SOC) used 5.6 vCPU-minutes.", "A calculation may also rest on runs that weren't added for it."]}}